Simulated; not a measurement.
{"formula": "Zn2NF", "space_group": "I-42d", "property": "orbital make-up of the electronic states", "method": {"name": "r²SCAN, with Löwdin's projections of the states", "program": "our DFT code", "known_error": "In our tests on 61 crystals, our DFT code and VASP agreed within 0.05 eV on a centre and 1 point on a share nine times in ten, but another choice of orbitals often changes a share by 10 to 60% of itself, and typically moves a centre by 0.1 eV, or by 0.3 for an early metal's d and 0.7 for a metal's p."}, "notes": ["Our DFT code projects the states on free atoms' orbitals, made orthogonal by Löwdin's method, and our own script averages over energy, so counts and shares are approximate.", "A shell's centre is the mean energy of the middle 80% of its filled states, over all its element's atoms, and its marks are the means around their 10% and 90% points. Its count includes its share of the bonds, so a formally empty shell has one too.", "What a shell has below the lowest energy that is counted, as in the 2s bands of N, O and F, is left out, so its count can be short.", "In our tests against measurement (in arXiv:1505.05245 and arXiv:2007.11150), r²SCAN put the d states of Zn and Cd 1.6 to 3.2 eV too high.", "Energies are from the valence-band top, and states are counted down to −12 eV, or −17 for Zn 3d. A shell may have gaps between its marks, so its centre is a mean and needn't be a level. Weight in a distant band can pull a mark far out, and the centre too.", "The shares of the highest filled and the lowest empty state are means over any states that are degenerate with them. Those within 0.3 eV can differ, since a flatter band nearby can outweigh that state.", "The remaining notes are on the crystal's structure and ground state.", "The gap in r²SCAN is typically 20 to 30% too narrow, by our tests."], "caution": "Some of these results are doubtful; see the notes after them.", "values": {"filled_shells": {"Zn 3d": {"electrons_per_atom": 10.0, "centre_eV": -5.24, "lower_mark_eV": -6.2, "upper_mark_eV": -3.6}, "N 2p": {"electrons_per_atom": 4.9, "centre_eV": -2.15, "lower_mark_eV": -6.1, "upper_mark_eV": -0.2}, "F 2p": {"electrons_per_atom": 5.8, "centre_eV": -5.06, "lower_mark_eV": -6.3, "upper_mark_eV": -3.2}}, "shares_within_0.3_eV_of_the_valence_band_top_percent": {"N 2p": 70, "Zn 3d": 17, "F 2p": 4, "the rest": 9}, "shares_within_0.3_eV_of_the_conduction_band_bottom_percent": {"N 2p": 6, "Zn 3d": 4, "F 2p": 1, "the rest": 88}, "shares_of_the_highest_filled_state_percent": {"N 2p": 68, "Zn 3d": 17, "F 2p": 7, "the rest": 8}, "shares_of_the_lowest_empty_state_percent": {"Zn 3d": 4, "the rest": 96}}, "structure": {"cell": {"a": 4.636, "c": 9.806}, "sites": [["Zn", "8d", 0.1866, 0.25, 0.125], ["N", "4a", 0, 0, 0], ["F", "4b", 0, 0, 0.5]], "relaxed_in": "r²SCAN", "starting_structure": "a calculated one from the Alexandria database"}, "ground_state": {"method": "r²SCAN", "program": "our DFT code", "energy_above_hull_meV_per_atom": 29, "magnetic_order": "none"}, "notes_on_the_results": {"notes": ["The rest of the states lies in shells that aren't named, such as most elements' outer s, or in no orbital, as between the atoms. At the conduction-band bottom it is so large that the named shells are a poor description. Most metals' empty p shells aren't projected on, so their neighbours' counts and shares take in part of that weight.", "The remaining notes are on the crystal's structure and ground state.", "The crystal lies 29 meV per atom above another structure of this formula, one from our own calculations in space group Pbam."]}, "run_times": {"this_property": ["Our DFT code, r²SCAN single point with density of states (8 atoms, 6×6×6 k-mesh, 13×13×13 k-mesh for the density of states): 8 s on 16 vCPUs (AMD EPYC)."]}}